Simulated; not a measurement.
{"formula": "Zn2Ti2SnO7", "space_group": "Cmc2_1", "property": "electric field gradients and quadrupole couplings", "method": {"name": "r²SCAN", "program": "dft", "known_error": "In our tests on 74 crystals, 83 quadrupole couplings of various elements lay typically 10% from the measured ones, and within 25% four times in five, though small ones can be far off."}, "notes": ["The gradients are for atoms at rest. Vzz is the tensor's principal value of largest size. A coupling is the size of eQVzz/h, for the isotope's tabulated quadrupole moment Q (Stone, IAEA, INDC(NDS)-0833, 2021). A site's number counts its element's sites in the structure's order.", "Spin–orbit coupling is left out, which can move the gradients at and beside Sn. In our tests it moved some heavy elements' by next to nothing, and Bi's in Bi₂Se₃ by over half.", "The remaining notes are on the crystal's structure and ground state.", "The gap in r²SCAN is typically 20 to 30% too narrow, by our tests."], "caution": "Some of these results are doubtful; see the notes after them.", "values": {"sites": {"Zn": {"Vzz_1e21_V_per_m2": -1.22, "asymmetry": 0.81, "Vzz_axis": "at 34° to its shortest bond (to O)", "isotope": "67Zn", "quadrupole_coupling_size_MHz": 3.61, "highest_NQR_line_MHz": 0.984}, "Ti": {"Vzz_1e21_V_per_m2": 3.11, "asymmetry": 0.19, "isotope": "49Ti", "quadrupole_coupling_size_MHz": 18.6, "highest_NQR_line_MHz": 3.97}, "Sn": {"Vzz_1e21_V_per_m2": -16.0, "asymmetry": 0.27}, "O1": {"Vzz_1e21_V_per_m2": -4.41, "asymmetry": 0.72, "isotope": "17O", "quadrupole_coupling_size_MHz": 2.73, "highest_NQR_line_MHz": 0.757}, "O2": {"Vzz_1e21_V_per_m2": -4.19, "asymmetry": 0.48, "isotope": "17O", "quadrupole_coupling_size_MHz": 2.59, "highest_NQR_line_MHz": 0.747}, "O3": {"Vzz_1e21_V_per_m2": -3.14, "asymmetry": 0.88, "isotope": "17O", "quadrupole_coupling_size_MHz": 1.94, "highest_NQR_line_MHz": 0.524}, "O4": {"Vzz_1e21_V_per_m2": -4.0, "asymmetry": 0.63, "isotope": "17O", "quadrupole_coupling_size_MHz": 2.47, "highest_NQR_line_MHz": 0.695}}}, "structure": {"cell": {"a": 14.022, "b": 7.134, "c": 6.563}, "sites": [["Zn", "8b", 0.1953, -0.001, 0], ["Ti", "8b", 0.1164, 0.3655, 0.2484], ["Sn", "4a", 0, 0.185, 0.7258], ["O", "4a", 0, 0.5111, 0.2429], ["O", "8b", 0.1118, 0.2232, 0.4772], ["O", "8b", 0.1163, 0.2227, 0.0284], ["O", "8b", 0.2302, 0.4872, 0.2507]], "relaxed_in": "r²SCAN", "starting_structure": "a calculated one from the Materials Project"}, "ground_state": {"method": "r²SCAN", "program": "dft", "energy_above_hull_meV_per_atom": 112, "magnetic_order": "none"}, "notes_on_the_results": {"notes": ["Where the asymmetry is near 1, Vzz's sign and axis say little.", "The remaining notes are on the crystal's structure and ground state.", "The crystal's relaxation moved far from the starting structure."]}, "run_times": {"this_property": ["r²SCAN single point with electric field gradients (24 atoms, 128 k-points): 15 s on 16 vCPUs (AMD EPYC)."]}}